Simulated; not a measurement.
{"formula": "La3Ir2Si3", "space_group": "Cmcm", "property": "plasma frequency and Fermi velocity", "method": {"name": "r²SCAN", "program": "The DFT code and BoltzTraP2 26.3.1", "known_error": "In our tests on 28 metals, its plasma frequencies missed the measured ones by 13% in the median and were mostly too high, most of all in the magnets Fe and FeSn, at 1.7 and 2.6 times the measured."}, "notes": ["BoltzTraP2 interpolated the bands from 804 irreducible k-points. The sums over the Fermi surface are at 300 K, without spin–orbit coupling. The plasma frequency is Drude's, unscreened. All electrons are taken to have one mean free path λ, which isn't calculated. Correlations that make electrons heavier are left out."], "structure": {"cell": {"a": 4.223, "b": 11.524, "c": 14.74}, "sites": [["La", "4c", 0, 0.1471, 0.25], ["La", "8f", 0, 0.432, 0.1041], ["Ir", "8f", 0, 0.2805, 0.6065], ["Si", "4c", 0, 0.8424, 0.25], ["Si", "8f", 0, 0.1684, 0.0361]], "relaxed_in": "r²SCAN", "starting_structure": "a calculated one from the Alexandria database"}, "values": {"plasma_frequency_eV": 2.61, "rms_fermi_velocity_1e5_m_per_s": 3.11, "resistivity_times_mean_free_path_1e-16_ohm_m2": 25.2, "lowest_plasma_frequency_eV": 1.67, "highest_plasma_frequency_eV": 3.44, "resistivity_times_mean_free_path_along_best_axis_1e-16_ohm_m2": 15.9, "resistivity_times_mean_free_path_along_worst_axis_1e-16_ohm_m2": 61.8}, "ground_state": {"method": "r²SCAN", "program": "dft", "energy_above_hull_meV_per_atom": 92, "magnetic_order": "none"}, "notes_on_the_results": {"notes": ["The plasma frequency is 3.44 eV along a, 2.41 along c and 1.67 along b, with a root mean square of 2.61. On their own k-mesh, these sums have 0.60 states per eV and atom at the Fermi level.", "The resistivity times λ is 15.9 × 10⁻¹⁶ Ω m² along a, 24.9 along c and 61.8 along b, with a harmonic mean of 25.2."]}, "run_times": {"this_property": ["r²SCAN single point with band energies, 7 runs (16 atoms, 180 k-points): from 10 s (bands at 50 k-points) to 1.9 min (bands at 320 k-points) on 16 vCPUs, summing to 5.8 min.", "BoltzTraP2, band interpolation and Boltzmann transport, 4 runs (16 atoms): from 3 s (10 bands, 50 irreducible k-points) to 6 s (11 bands, 804 irreducible k-points) on 4 vCPUs (AMD EPYC), summing to 15 s.", "Together these used 93 vCPU-minutes."]}}